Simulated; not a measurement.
{"formula": "RbNaPbO3", "space_group": "C2/c", "property": "effective masses", "method": {"name": "r²SCAN without spin–orbit coupling or phonons, as the bare bands' conductivity masses, averaged over each edge's carriers at 300 K", "program": "The DFT code and BoltzTraP2 26.3.1"}, "notes": ["A carrier's mass is the harmonic mean over directions.", "The distance to the next band is the least at one k-point, among the states within 0.1 eV of the edge.", "Spin–orbit coupling on its heavy atoms can change the masses markedly.", "Values are capped at 50 mₑ. A heavier mass is only rough, and the interpolation's noise can make it far too light.", "Coordinates of k are in the reciprocal axes of the conventional cell.", "The remaining notes are on the crystal's structure and ground state.", "The gap in r²SCAN is typically 20 to 30% too narrow, by our tests."], "caution": "Some of these results are doubtful; see the notes after them.", "structure": {"cell": {"a": 6.027, "b": 11.792, "c": 5.923, "beta": 99.94}, "sites": [["Rb", "4e", 0, 0.2412, 0.25], ["Na", "4e", 0, 0.9266, 0.25], ["Pb", "4e", 0, 0.5624, 0.25], ["O", "4e", 0, 0.7343, 0.25], ["O", "8f", 0.2283, 0.467, 0.495]], "relaxed_in": "r²SCAN", "starting_structure": "a calculated one, made by putting other elements into a structure from the Materials Project or the Crystallography Open Database and relaxing it with the learned potential PET-OMat"}, "values": {"electron_mass_mₑ": 0.44, "electron_masses_by_direction_mₑ": {"along c": 0.39, "along b": 0.46, "normal to the bc plane": 0.48}, "electron_density_of_states_mass_mₑ": 0.43, "effective_density_of_conduction_states_at_300_K_per_cm3": 7.1e+18, "conduction_bottom_at": "Γ", "distance_to_the_next_conduction_band_eV": 2.06, "hole_mass_mₑ": 4.9, "hole_masses_by_direction_mₑ": {"at 12° from the normal to the ab plane": 2.4, "at 12° from a": 5.3, "along b": "over 50"}, "hole_density_of_states_mass_mₑ": 8.6, "effective_density_of_valence_states_at_300_K_per_cm3": 6.3e+20, "valence_top_at": "near k = (0, 0.53, 0)", "distance_to_the_next_valence_band_eV": 0.0}, "ground_state": {"method": "r²SCAN", "program": "dft", "energy_above_hull_meV_per_atom": 31, "magnetic_order": "none"}, "notes_on_the_results": {"notes": ["Holes, whose edge lies at a point near k = (0, 0.53, 0): 2.42 mₑ at 12° from the normal to the ab plane, 5.32 at 12° from a and 62 along b, with a harmonic mean of 4.87. Their density-of-states mass, with all bands and valleys, is 8.60 mₑ. At the edge's own wavevector, the next band lies 0.08 eV lower. Among the states within 0.1 eV of the edge, that vertical distance falls to zero.", "The gap of these bands, 1.60 eV, is well under HSE06's with spin–orbit coupling, 2.68, so their edges may be other states than the real ones, or have other shapes."], "on_the_method": {"known_error": "We have no test on bands as narrow as its holes', whose masses depend strongly on the functional, and whose real carriers often hop as small polarons."}}, "run_times": {"this_property": ["r²SCAN single point with band energies, 5 runs (12 atoms, 45 k-points): from 6 s to 12 s (both of those: bands at 320 k-points) on 16 vCPUs, summing to 46 s.", "r²SCAN single point with band energies (12 atoms, 45 k-points, bands at 1 k-point): 10 s on 4 vCPUs (Intel Xeon).", "BoltzTraP2, band interpolation and Boltzmann transport (12 atoms, 7 bands, 604 irreducible k-points): 7 s on 4 vCPUs (Intel Xeon).", "Together these used 13 vCPU-minutes."]}}